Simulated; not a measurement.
{"formula": "NiSnTe", "space_group": "Pca2_1", "property": "Mössbauer parameters", "of": {"nucleus": "119Sn"}, "method": {"name": "r²SCAN", "program": "dft", "known_error": "In our tests its isomer shifts missed 27 measured ones by 0.12 mm/s on average, and its splittings were typically a quarter off, and too large for tin(II)."}, "notes": ["The parameters are for atoms at rest. Velocities are for the γ ray of 23.87 keV. The splitting has the sign of eQVzz, for the excited level's tabulated quadrupole moment Q of −132 mb (Stone, IAEA, INDC(NDS)-0833, 2021).", "The isomer shift is against CaSnO₃ or SnO₂, from the density at the nucleus by a straight line that is fitted to the measured shifts of 27 sites. How well it ranks similar crystals hasn't been tested.", "Spin–orbit coupling is left out, which can move the gradients at and beside Sn and Te. In our tests it moved some heavy elements' by next to nothing, and Bi's in Bi₂Se₃ by over half."], "values": {"sites": {"Sn": {"isomer_shift_mm_per_s": 2.31, "quadrupole_splitting_mm_per_s": -1.4, "Vzz_1e21_V_per_m2": 16.5, "asymmetry": 0.38, "Vzz_axis": "towards a neighbouring Te"}}}, "structure": {"cell": {"a": 6.316, "b": 6.317, "c": 6.313}, "sites": [["Ni", "4a", 0.0034, 0.245, 0], ["Sn", "4a", 0.1376, 0.616, 0.1357], ["Te", "4a", 0.129, 0.124, 0.3679]], "relaxed_in": "r²SCAN", "starting_structure": "a calculated one from the Alexandria database"}, "ground_state": {"method": "r²SCAN", "program": "dft", "energy_above_hull_meV_per_atom": 48, "magnetic_order": "none"}, "notes_on_the_results": {"notes": ["By Löwdin's projections, Sn's valence shell holds 1.62 s and 2.50 p electrons, of which the p orbital along the axis of Vzz holds 0.69 electrons, and the two across it 0.91 each on average. These counts move charge from anions to cations, so they compare only between sites with like neighbours, and to about 0.03 electron. In our tests such counts followed large changes of a gradient, but not always those of about 10%. In a few test crystals an s electron was worth about +3.6 mm/s of shift, and a p electron −0.4.", "The remaining notes are on the crystal's structure and ground state.", "Another structure of this formula, one built by analogy in space group Pbca, lies 43 meV per atom below the crystal."]}, "run_times": {"this_property": ["r²SCAN single point with electric field gradients, 2 runs (12 atoms): 26 s (360 k-points) and 45 s (686 k-points) on 16 vCPUs (Intel Xeon).", "r²SCAN single point (12 atoms, 360 k-points): 42 s on 16 vCPUs (Intel Xeon).", "Together these used 30 vCPU-minutes."]}}